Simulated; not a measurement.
{"formula": "Ba2Cd2Sb3", "space_group": "C2/m", "property": "lattice thermal conductivity", "of": {"temperature_K": 300}, "method": {"name": "the phonons' Boltzmann equation with three-phonon, four-phonon and isotope scattering, and wave-like tunnelling between branches, on forces from r²SCAN+rVV10", "program": "The DFT code, phono3py 4.13 and FourPhonon 1.3, with our own scripts for the force constants", "known_error": "In our test of r²SCAN near 300 K on 44 crystals that are bonded in three dimensions, it lay typically 13% above single crystals' measured values and 50% above polycrystals', and one in ten was off by a factor of 2."}, "notes": ["The conductivity is a mean over directions, for the perfect lattice as it is at 0 K, whether or not that survives to this temperature.", "The force constants were fitted to the forces in 100 randomly displaced supercells, without the long-range forces of Born charges, for which the crystal's gap in r²SCAN+rVV10 is too narrow.", "The strongest bonds set the cubic forces' share, which says little of a loosely held atom.", "The carriers' medians are weighted by the heat that each mode carries, and that of the free path needn't be the product of the other two. These medians follow whichever modes still carry the heat, so more scattering can raise them.", "Branches are counted from the lowest at each wavevector.", "The phonons' mesh has 450 wavevectors, and a listed mode's share of the heat is that of all its equivalent wavevectors together. The modes nearest Γ also stand for the longer waves that the mesh misses, so their shares, and those of the lowest frequencies, depend on the mesh.", "Tunnelling between branches is in the conductivity, and is left out of the shares of the heat and of the medians.", "An element's sites are numbered in the order in which the structure lists them.", "Wavevectors q are in the reciprocal axes of the conventional cell.", "The values leave out spin–orbit coupling."], "caution": "The crystal's structure or ground state is in some doubt; see the notes after the results.", "structure": {"cell": {"a": 18.131, "b": 4.846, "c": 13.45, "beta": 126.84}, "sites": [["Ba", "4i", 0.1018, 0, 0.4439], ["Ba", "4i", 0.2359, 0, 0.8372], ["Cd", "4i", 0.0908, 0, 0.1529], ["Cd", "4i", 0.4581, 0, 0.1897], ["Sb", "4i", 0.1126, 0, 0.9572], ["Sb", "4i", 0.3454, 0, 0.6971], ["Sb", "4i", 0.4193, 0, 0.375]], "relaxed_in": "r²SCAN+rVV10", "starting_structure": "a measured one from the Crystallography Open Database"}, "values": {"conductivity_W_per_m_K": 1.3, "conductivity_by_axis_W_per_m_K": {"a": 1.1, "b": 1.6, "c": 1.3}, "principal_conductivities_W_per_m_K": [1.1, 1.3, 1.6], "isotopically_pure_conductivity_W_per_m_K": 1.4, "conductivity_in_100_nm_grains_W_per_m_K": 0.96, "conductivity_by_axis_within_one_100_nm_grain_W_per_m_K": {"a": 0.81, "b": 1.2, "c": 0.91}, "frequency_below_which_heat_is_carried_in_100_nm_grains_cm-1": {"50%": 34, "90%": 80}, "percent_of_heat_by_the_lowest_three_branches_in_100_nm_grains": 62, "lattice_thermal_diffusivity_mm2_per_s": 1.1, "isochoric_heat_capacity_MJ_per_m3_K": 1.2, "heat_carriers": {"median_free_path_nm": 31, "median_speed_km_per_s": 1.7, "median_lifetime_ps": 17, "percent_of_heat_capacity_that_carries_half_the_heat": 0.72}, "frequency_below_which_heat_is_carried_cm-1": {"50%": 27, "90%": 68}, "percent_of_heat_by_frequency_cm-1": {"0 to 20": 31, "20 to 30": 25, "30 to 40": 17, "40 to 50": 9, "50 to 60": 6, "60 to 70": 3, "70 to 80": 3, "80 to 90": 2, "over 90": 5}, "percent_of_heat_by_branch": {"1": 24, "2": 22, "3": 27, "4": 4, "5": 3, "6": 3, "7 to 42": 18}, "modes_that_carry_the_most_heat": [{"branch": 3, "at": "q = (0, 1/15, 0)", "equivalent_wavevectors": 2, "frequency_cm-1": 16, "speed_km_per_s": 3.4, "lifetime_ps": 87, "percent_of_heat": 4.5}, {"branch": 3, "at": "q = (0, 0, 1/5)", "equivalent_wavevectors": 2, "frequency_cm-1": 20, "speed_km_per_s": 3.1, "lifetime_ps": 65, "percent_of_heat": 4.1}, {"branch": 1, "at": "q = (0, 1/15, 1/5)", "equivalent_wavevectors": 4, "frequency_cm-1": 12, "speed_km_per_s": 1.7, "lifetime_ps": 84, "percent_of_heat": 2.4}, {"branch": 3, "at": "q = (1/3, 1/15, −1/5)", "equivalent_wavevectors": 4, "frequency_cm-1": 26, "speed_km_per_s": 3.2, "lifetime_ps": 22, "percent_of_heat": 2.3}, {"branch": 3, "at": "q = (0, 1/15, 1/5)", "equivalent_wavevectors": 4, "frequency_cm-1": 27, "speed_km_per_s": 3.4, "lifetime_ps": 20, "percent_of_heat": 2.3}, {"branch": 3, "at": "q = (1/3, 0, −1/5)", "equivalent_wavevectors": 2, "frequency_cm-1": 22, "speed_km_per_s": 3.4, "lifetime_ps": 26, "percent_of_heat": 2.0}, {"branch": 3, "at": "q = (1/3, 0, 0)", "equivalent_wavevectors": 2, "frequency_cm-1": 24, "speed_km_per_s": 2.9, "lifetime_ps": 37, "percent_of_heat": 1.9}, {"branch": 2, "at": "q = (1/3, 1/15, −1/5)", "equivalent_wavevectors": 4, "frequency_cm-1": 16, "speed_km_per_s": 2.1, "lifetime_ps": 36, "percent_of_heat": 1.7}], "heat_capacity_weighted_anharmonic_linewidth_percent_of_frequency": 2.2, "cubic_forces_at_classical_thermal_displacements_percent_of_harmonic": 23, "four_phonon_percent_of_heat_carrying_phonons_scattering": 6, "tunnelling_percent_of_conductivity": 9}, "ground_state": {"method": "r²SCAN+rVV10", "program": "dft", "energy_above_hull_meV_per_atom": 0, "magnetic_order": "none"}, "notes_on_the_results": {"notes": ["The direction of the lowest principal value lies 11° from the normal to b and c.", "The conductivity would be 6% higher without four-phonon scattering, and 1% lower in the relaxation-time approximation.", "Our own correction for the longest sound waves, which phono3py's mesh samples poorly, gives 14% of the conductivity.", "The grains' walls are taken to scatter every phonon. The conductivity in grains includes 0.13 W/(m K) of tunnelling, which was calculated again with the walls' scattering added to the modes' widths. The values by axis within one grain include tunnelling.", "Tunnelling isn't calculated again for the mean values without four-phonon scattering and with one isotope of each element, but is held at 0.13 W/(m K).", "By the fitted force constants, the lowest optical mode at Γ is 40 cm⁻¹, with 53% of its kinetic energy on Cd (33% on Cd2 and 20% on Cd1) and 39% on Sb (20% on Sb2 and 13% on Sb3); and the lowest mode of the waves that double the cell, at q = (0, 0, 1/2), is 28 cm⁻¹, moving the atoms mostly along a, with 42% of its kinetic energy on Cd (28% on Cd1 and 14% on Cd2), 36% on Sb (21% on Sb1 and 11% on Sb2) and 22% on Ba (22% on Ba2). Under 40 cm⁻¹ the fit can be off by tens of cm⁻¹, and can hide a weak instability. A mode can be low because its atoms are heavy, so these shares needn't show which atom is held most loosely.", "A separate calculation of its harmonic spectrum, by frozen waves, found no imaginary mode at its own wavevectors.", "The remaining notes are on the crystal's structure and ground state.", "In r²SCAN+rVV10, a gap as narrow as this crystal's is often half the real one, or less."]}, "run_times": {"this_property": ["Drawing of randomly displaced supercells: 2 s on 4 vCPUs (AMD EPYC).", "r²SCAN+rVV10 single point, 104 runs: from 26 s (42 atoms, 12 k-points) to 4.3 min (70 atoms, 32 k-points) on 16 vCPUs, summing to 2.6 h.", "phono3py and FourPhonon, phonon Boltzmann transport with three-phonon scattering and randomly sampled four-phonon processes, after a fit of force constants to given forces (14 atoms, 450 three-phonon q-points): 4.5 min on 16 vCPUs (AMD EPYC).", "Together these used 43 vCPU-hours."]}}